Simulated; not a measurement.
{"formula": "BiB3O6", "space_group": "C2", "property": "an insulator's onset of absorption, refractive index and limiting solar efficiency", "method": {"name": "an absorption spectrum, starting from the crystal as relaxed in r²SCAN", "program": "dft", "settings": {"gap": "own", "wavelength": 589, "thickness": 500}, "run_in": "r²SCAN", "by_quantity": ["optical gap: r²SCAN with independent particles and r²SCAN's gap, where absorption reaches 1 per μm; by direct transitions alone, 0.54 eV above the indirect gap", "birefringence: r²SCAN with independent particles and r²SCAN's gap, at 589 nm; in size", "birefringence: r²SCAN with independent particles and r²SCAN's gap, at long wavelengths; in size", "electronic permittivity: r²SCAN with independent particles and r²SCAN's gap; a mean over directions", "refractive index: r²SCAN with independent particles and r²SCAN's gap, at 589 nm; a mean over directions", "refractive index: r²SCAN with independent particles and r²SCAN's gap, at long wavelengths; a mean over directions"], "in_general": "Direct transitions are summed as independent particles, usually on r²SCAN's bands, and all are moved by one shift, to the chosen method's least direct gap. Excitons, local fields, phonons and spin–orbit coupling are left out. Abbe numbers are typically a quarter too high, and absorption near the edge is often only half the measured. The DFT code gives the shifted dielectric function and the gap's transitions, from few k-points, since it interpolates by k·p theory. Our own scripts work out the absorption, indices, Kane energy and a film's limiting efficiency under NREL's ASTM G173 spectrum."}, "notes": ["With Bi, spin–orbit coupling could lower the edge by anything from almost nothing to about 1.2 eV, depending on which states form it, and any change that the coupling has been found to make in this crystal's gap is a guide to how much. If p, d or f levels of Bi form a band edge, spin–orbit coupling mixes them, which can brighten a weak or forbidden transition, though not one that parity forbids, and can shrink the spread between polarisations."], "structure": {"cell": {"a": 7.09, "b": 5.077, "c": 6.545, "beta": 105.25}, "sites": [["Bi", "2a", 0, 0, 0], ["B", "2b", 0, 0.7144, 0.5], ["B", "4c", 0.2485, 0.5585, 0.3052], ["O", "4c", 0.0927, 0.8894, 0.6829], ["O", "4c", 0.1477, 0.5486, 0.4519], ["O", "4c", 0.2084, 0.7034, 0.1227]], "relaxed_in": "r²SCAN", "starting_structure": "a measured one from the Crystallography Open Database"}, "values": {"photon_energy_at_which_absorption_reaches_1_per_μm_in_eV": "4.96 (by direct transitions alone, 0.54 eV above the indirect gap)", "height_of_the_onset_of_absorption_above_the_band_gap_in_eV": 0.54, "Kane_energy_of_the_transition_across_the_least_direct_gap_in_eV": 0.67, "spread_of_the_onset_of_absorption_between_polarisations_in_eV": 0.32, "absorption_coefficient_at_589_nm_in_per_μm": 0, "limiting_solar_efficiency_of_a_film_500_nm_thick_in_%": 0, "refractive_index_at_589_nm": 1.9, "refractive_index_at_589_nm_if_that_lies_below_the_direct_gap": 1.9, "long-wave_refractive_index_by_independent_particles": 1.86, "electronic_permittivity_by_independent_particles": 3.45, "birefringence_at_589_nm": 0.138, "birefringence_at_589_nm_if_that_lies_below_the_direct_gap": 0.138, "long-wave_birefringence_by_independent_particles": 0.127, "Abbe_number": 31.2}, "notes_on_the_results": {"notes": ["Optical spectrum by independent particles, in the DFT code with r²SCAN, without excitons, local fields, phonons or spin–orbit coupling. The least direct gap is the same as in r²SCAN, 4.96 eV. The band gap in r²SCAN is 4.42 eV, and without phonons nothing is absorbed between the two.", "The transition across r²SCAN's least direct gap, at the zone-boundary point k = (0, 0, 0.5), is weak: its Kane energy 2|p|²/m is 0.67 eV, as a mean over polarisations. The first one at that point whose mean Kane energy is 1 eV or more lies 0.16 eV higher.", "Averaged over polarisations, absorption reaches 1 per μm (10⁴ cm⁻¹) at 4.96 eV, which is 0.54 eV above the band gap of 4.42 eV, and 10 per μm at 5.15 eV. At 589 nm (2.10 eV) there is none.", "Some polarisation reaches 1 per μm at 4.96 eV, and at 5.28 eV all of them do, a spread of 0.32 eV. The first polarisation lies perpendicular to the bc plane and the last along b, 90° apart.", "Up to 12 eV, the mean ε₂ has 5 peaks, of which the lowest in energy and the most prominent are 4.3 at 6.2 eV, 3.7 at 7.1 eV, 3.5 at 7.6 eV and 3.4 at 9.5 eV.", "With the ions held, the mean permittivity is 3.45 in the static limit, for a long-wave index of 1.86 and a birefringence of 0.127. At 589 nm the mean refractive index is 1.90 (1.84 along b, 1.86 at 51° from a and 1.98 at 36° from c), with a birefringence of 0.138. The mean index rises by 0.0287 from 656 to 486 nm, for an Abbe number of 31.2.", "So wide a gap takes little sunlight: a film 500 nm thick would have a limiting efficiency of 0.0%."]}, "run_times": {"this_calculation": ["r²SCAN single point with independent-particle optics, 2 runs (10 atoms, 144 k-points): 8 s (1 k-point for the optics, 18 empty bands) and 1.8 min (27 empty bands) on 4 vCPUs (AMD EPYC)."]}}